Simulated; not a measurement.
{"formula": "ZrSeS", "space_group": "P3m1", "property": "each d shell's own U and V, and the gap and moments with them", "method": {"name": "linear response for U and V in r²SCAN, starting from the crystal as relaxed in r²SCAN+rVV10", "program": "dft", "settings": {"element": "Zr"}, "run_in": "r²SCAN+U+V", "as_run": ["The DFT code calculated U and V by linear response in r²SCAN, without spin and with no atom moved, and repeated that until they were self-consistent."], "by_quantity": ["band gap: r²SCAN with its own U and V"], "in_general": "U, the repulsion within a d shell, and V, that with the ligands' p shells, come from their occupations' response to shifted levels, self-consistently in r²SCAN, on the ground state's structure and magnetic order. A U belongs to its functional and orbitals, here the 2+ ions'. Gaps missed measured ones by 0.4 eV on average in chlorides, bromides and chalcogenides, and 1 in oxides. MnF₂'s is over 3 eV too narrow. The DFT code calculates the states, their responses and each U and V. Our own scripts take means, gaps and orbitals' shares from its outputs, and the middle of any V that it gives only as a range.", "caveats": ["U and V are calculated, but the orbitals on which they act were chosen here partly for giving gaps nearer to some measured ones, perhaps including this crystal's.", "Real crystals have S and Se mixed at random. This is an ordered model, with S on one side of each layer and Se on the other."]}, "notes": ["The DFT code calculated U and V by linear response in r²SCAN, without spin and with no atom moved, and repeated that until they were self-consistent."], "structure": {"cell": {"a": 3.731, "c": 6.029}, "sites": [["Zr", "1a", 0, 0, 0], ["Se", "1b", "1/3", "2/3", 0.2686], ["S", "1c", "2/3", "1/3", 0.7697]], "relaxed_in": "r²SCAN+rVV10", "starting_structure": "a calculated one from the Materials Project"}, "values": {"mean_U_by_linear_response_in_r²SCAN_in_eV": 3.11, "mean_V_to_the_ligands_by_linear_response_in_r²SCAN_in_eV": 0.43, "band_gap_by_r²SCAN+U+V_in_eV": 1.65, "band_gap_by_r²SCAN+U_with_its_own_U_and_no_V_in_eV": 1.54, "largest_moment_of_an_atom_by_r²SCAN+U+V_in_μB": 0}, "notes_on_the_results": {"notes": ["U: Zr 3.11 eV. V: Zr–S 0.47 eV at 2.56 Å; Zr–Se 0.38 eV at 2.69 Å.", "Raising the d levels of one Zr atom drives electrons out of its shell at 0.432 per eV with the potential held, and at 0.192 once the other electrons have responded. U is roughly the difference of those two rates' reciprocals.", "Occupations of the natural d orbitals, out of 1: Zr, 2.15 electrons, 0.35 × 2, 0.13 × 3 of each spin.", "Band gap: U and V give 1.65 eV, the same U alone gives 1.54 eV, and plain r²SCAN gives 0.89 eV.", "Within 0.3 eV of the k-mesh's band edges, the valence band is 61% Se p and 35% S p, and the conduction band 80% Zr d, 8% S p and 3% Se p. Here d is counted on the 2+ ions' orbitals."]}, "run_times": {"this_calculation": ["r²SCAN+U+V self-consistent Hubbard parameters by DFPT with ground states and bands (3 atoms, 24 k-points, 36-point q-mesh): 1.8 min on 4 vCPUs (AMD EPYC)."]}}